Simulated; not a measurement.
{"formula": "BaNi3Ga2", "space_group": "C2/m", "property": "plasma frequency and Fermi velocity", "method": {"name": "r²SCAN", "program": "The DFT code and BoltzTraP2 26.3.1", "known_error": "In our tests on 28 metals, its plasma frequencies missed the measured ones by 13% in the median and were mostly too high, most of all in the magnets Fe and FeSn, at 1.7 and 2.6 times the measured."}, "notes": ["BoltzTraP2 interpolated the bands from 2017 irreducible k-points. The sums over the Fermi surface are at 300 K, without spin–orbit coupling. The plasma frequency is Drude's, unscreened. All electrons are taken to have one mean free path λ, which isn't calculated. Correlations that make electrons heavier are left out."], "structure": {"cell": {"a": 15.594, "b": 4.173, "c": 7.565, "beta": 115.63}, "sites": [["Ba", "4i", 0.1517, 0, 0.0885], ["Ni", "4i", 0.0082, 0, 0.6592], ["Ni", "4i", 0.299, 0, 0.5317], ["Ni", "4i", 0.4147, 0, 0.3906], ["Ga", "4i", 0.1566, 0, 0.5844], ["Ga", "4i", 0.4725, 0, 0.7556]], "relaxed_in": "r²SCAN", "starting_structure": "a calculated one from the Alexandria database"}, "values": {"plasma_frequency_eV": 3.46, "rms_fermi_velocity_1e5_m_per_s": 4.02, "resistivity_times_mean_free_path_1e-16_ohm_m2": 17.3, "lowest_plasma_frequency_eV": 1.77, "highest_plasma_frequency_eV": 4.17, "resistivity_times_mean_free_path_along_best_axis_1e-16_ohm_m2": 12.2, "resistivity_times_mean_free_path_along_worst_axis_1e-16_ohm_m2": 53.9}, "ground_state": {"method": "r²SCAN", "program": "dft", "energy_above_hull_meV_per_atom": 62, "magnetic_order": "none"}, "notes_on_the_results": {"notes": ["The plasma frequency is 4.17 eV along b, 3.93 at 7° from a and 1.77 at 7° from the normal to the ab plane, with a root mean square of 3.46. On their own k-mesh, these sums have 0.53 states per eV and atom at the Fermi level.", "The resistivity times λ is 12.2 × 10⁻¹⁶ Ω m² along b, 13.8 at 7° from a and 53.9 at 7° from the normal to the ab plane, with a harmonic mean of 17.3."]}, "run_times": {"this_property": ["r²SCAN single point with band energies, 8 runs (12 atoms, 240 k-points): from 22 s (bands at 1,009 k-points) to 65 s (bands at 320 k-points) on 16 vCPUs, summing to 5.6 min.", "BoltzTraP2, band interpolation and Boltzmann transport, 4 runs (12 atoms, 8 bands): from 3 s (112 irreducible k-points) to 17 s (2,017 irreducible k-points) on 4 vCPUs (Intel Xeon), summing to 27 s.", "Together these used 91 vCPU-minutes."]}}